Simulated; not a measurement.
{"formula": "Sr2TiSnO6", "space_group": "C2/m", "property": "infrared spectrum", "method": {"name": "r²SCAN, from the harmonic vibrations at Γ and the Born charges", "program": "dft", "known_error": "In our tests of r²SCAN on 200 measured infrared and Raman lines of 41 crystals, half of the frequencies were within 1.6% and nine in ten within 7%, soft ones worst, but no intensity was compared with a measurement."}, "notes": ["By symmetry, the optical modes are 7Ag + 5Bg, seen in Raman spectra alone; and 6Au + 9Bu, seen in infrared spectra alone.", "Only a few kinds of bond are examined in naming a mode's motion, so it may also stretch others.", "The lines are at their harmonic, transverse frequencies. Stability away from Γ wasn't calculated. Intensities are areas, averaged over directions and for a mole of the formula as it's written. A relative one has the largest as 100, and is null where symmetry forbids the line. Brackets give the direction of the field that is absorbed. Only the main shares of the kinetic energy are given.", "The values leave out spin–orbit coupling.", "The remaining notes are on the crystal's structure and ground state.", "In a wide-gap oxide of Ti, V, Nb, Ta, Mo or W, the gap in r²SCAN is typically 0 to 15% below the measured edge of absorption, by our tests."], "values": {"infrared_active_lines": 15, "strongest_line_cm-1": 261, "its_intensity_km_per_mol": 2180, "total_intensity_km_per_mol": 12321, "highest_polar_longitudinal_frequency_cm-1": 762, "lines": [{"frequency_cm-1": 50, "symmetry": "Bg", "relative_intensity": null, "raman_active": true, "kinetic_energy": "O 100%"}, {"frequency_cm-1": 59, "symmetry": "Bg", "relative_intensity": null, "raman_active": true, "kinetic_energy": "O 95%"}, {"frequency_cm-1": 131, "symmetry": "Au (∥ b)", "relative_intensity": 27, "raman_active": false, "kinetic_energy": "Sr 56%, O 30%"}, {"frequency_cm-1": 133, "symmetry": "Bg", "relative_intensity": null, "raman_active": true, "kinetic_energy": "Sr 94%"}, {"frequency_cm-1": 137, "symmetry": "Ag", "relative_intensity": null, "raman_active": true, "kinetic_energy": "Sr 99%"}, {"frequency_cm-1": 142, "symmetry": "Bu (⊥ b)", "relative_intensity": 22, "raman_active": false, "kinetic_energy": "Sr 58%, O 23%"}, {"frequency_cm-1": 142, "symmetry": "Ag", "relative_intensity": null, "raman_active": true, "kinetic_energy": "Sr 82%, O 18%"}, {"frequency_cm-1": 163, "symmetry": "Bu (⊥ b)", "relative_intensity": 13, "raman_active": false, "kinetic_energy": "Sr 59%, Sn 20%, O 16%"}, {"frequency_cm-1": 187, "symmetry": "Ag", "relative_intensity": null, "raman_active": true, "kinetic_energy": "O 82%, Sr 18%"}, {"frequency_cm-1": 227, "symmetry": "Au (∥ b)", "relative_intensity": 33, "raman_active": false, "kinetic_energy": "O 74%, Sn 19%"}, {"frequency_cm-1": 240, "symmetry": "Au (∥ b)", "relative_intensity": 18, "raman_active": false, "kinetic_energy": "O 96%"}, {"frequency_cm-1": 243, "symmetry": "Bu (⊥ b)", "relative_intensity": 80, "raman_active": false, "kinetic_energy": "O 60%, Sn 29%"}, {"frequency_cm-1": 261, "symmetry": "Bu (⊥ b)", "relative_intensity": 100, "raman_active": false, "kinetic_energy": "O 62%, Sn 28%"}, {"frequency_cm-1": 273, "symmetry": "Au (∥ b)", "relative_intensity": 33, "raman_active": false, "kinetic_energy": "O 81%, Sn 15%"}, {"frequency_cm-1": 302, "symmetry": "Bu (⊥ b)", "relative_intensity": 14, "raman_active": false, "kinetic_energy": "O 94%"}, {"frequency_cm-1": 354, "symmetry": "Au (∥ b)", "relative_intensity": 16, "raman_active": false, "kinetic_energy": "Ti 77%, Sn 22%"}, {"frequency_cm-1": 357, "symmetry": "Bu (⊥ b)", "relative_intensity": 20, "raman_active": false, "kinetic_energy": "Ti 73%, Sn 23%"}, {"frequency_cm-1": 358, "symmetry": "Bu (⊥ b)", "relative_intensity": 17, "raman_active": false, "kinetic_energy": "Ti 73%, Sn 23%"}, {"frequency_cm-1": 402, "symmetry": "Bg", "relative_intensity": null, "raman_active": true, "kinetic_energy": "O 99%"}, {"frequency_cm-1": 413, "symmetry": "Ag", "relative_intensity": null, "raman_active": true, "kinetic_energy": "O 100%"}, {"frequency_cm-1": 421, "symmetry": "Ag", "relative_intensity": null, "raman_active": true, "kinetic_energy": "O 100%"}, {"frequency_cm-1": 515, "symmetry": "Bg", "relative_intensity": null, "raman_active": true, "kinetic_energy": "O 100%", "motion": "stretches Sn–O and Ti–O"}, {"frequency_cm-1": 518, "symmetry": "Ag", "relative_intensity": null, "raman_active": true, "kinetic_energy": "O 100%", "motion": "stretches Sn–O and Ti–O"}, {"frequency_cm-1": 586, "symmetry": "Au (∥ b)", "relative_intensity": 61, "raman_active": false, "kinetic_energy": "O 97%", "motion": "stretches Sn–O and Ti–O"}, {"frequency_cm-1": 592, "symmetry": "Bu (⊥ b)", "relative_intensity": 58, "raman_active": false, "kinetic_energy": "O 97%", "motion": "stretches Sn–O and Ti–O"}, {"frequency_cm-1": 604, "symmetry": "Bu (⊥ b)", "relative_intensity": 55, "raman_active": false, "kinetic_energy": "O 97%", "motion": "stretches Sn–O and Ti–O"}, {"frequency_cm-1": 804, "symmetry": "Ag", "relative_intensity": null, "raman_active": true, "kinetic_energy": "O 100%", "motion": "stretches Sn–O and Ti–O"}]}, "structure": {"cell": {"a": 9.726, "b": 5.62, "c": 5.651, "beta": 125.44}, "sites": [["Sr", "4i", 0.2502, 0, 0.7534], ["Ti", "2a", 0, 0, 0], ["Sn", "2d", 0, 0.5, 0.5], ["O", "4i", 0.2442, 0, 0.2974], ["O", "8j", 0.0279, 0.2447, 0.7839]], "relaxed_in": "r²SCAN", "starting_structure": "a calculated one from the Alexandria database"}, "ground_state": {"method": "r²SCAN", "program": "dft", "energy_above_hull_meV_per_atom": 8, "magnetic_order": "none"}, "notes_on_the_results": {"notes": ["The Born charges, as means over directions and each element's atoms, are 2.52 for Sr, 5.93 for Ti, 5.04 for Sn and −2.67 for O. A line's dipole needn't follow from the mean Born charges, since their principal values run from −4.22 to −1.84 for O."]}, "run_times": {"this_property": ["r²SCAN DFPT Γ-point phonons, permittivity and Born charges with their ground state (10 atoms, 4×4×4 k-mesh, further k-points of its own for the field's response): 19 s on 16 vCPUs (AMD EPYC)."]}}